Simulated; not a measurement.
{"formula": "Ba2LuTaO6", "space_group": "Fm-3m", "property": "electronic permittivity and Born charges", "method": {"name": "HSE06 perturbation theory, with the ions held, on the structure from r²SCAN", "program": "dft", "known_error": "In our tests of HSE06 on 19 crystals without moments, the electronic permittivity was typically 2% from the measured one, and at worst 35% too low."}, "notes": ["The indices and the reflectance, at normal incidence, hold well below the gap and above the vibrations, and the polarisability is by Clausius and Mossotti's relation.", "Tensors have x along a and y in the plane of a and b, and a Born tensor is that of the atom at its site's listed position, with a row for each direction of the field.", "The structure's stability wasn't tested in HSE06.", "The values leave out spin–orbit coupling.", "The remaining notes are on the crystal's structure and ground state.", "In a wide-gap oxide of Ti, V, Nb, Ta, Mo or W, the gap in r²SCAN is typically 0 to 15% below the measured edge of absorption, by our tests.", "With spin–orbit coupling a gap in r²SCAN is usually too narrow, so it needn't be nearer the real one than the gap without."], "values": {"electronic_permittivity": 4.11, "refractive_index": 2.03, "principal_refractive_indices": [2.026, 2.026, 2.026], "birefringence": 0.0, "reflectance_below_the_gap": 0.115, "electronic_polarisability_Å3_per_formula_unit": 17.9, "electronic_permittivity_tensor": [[4.11, 0, 0], [0, 4.11, 0], [0, 0, 4.11]], "born_charges_e": [{"site": "Ba", "mean": 2.76}, {"site": "Lu", "mean": 4.45}, {"site": "Ta", "mean": 6.58}, {"site": "O", "mean": -2.76, "tensor": [[-4.41, 0, 0], [0, -1.93, 0], [0, 0, -1.93]]}]}, "structure": {"cell": {"a": 8.385}, "sites": [["Ba", "8c", 0.25, 0.25, 0.25], ["Lu", "4a", 0, 0, 0], ["Ta", "4b", 0.5, 0.5, 0.5], ["O", "24e", 0.2621, 0, 0]], "relaxed_in": "r²SCAN", "starting_structure": "a calculated one from the Materials Project"}, "ground_state": {"method": "r²SCAN", "program": "dft", "energy_above_hull_meV_per_atom": 0, "magnetic_order": "none"}, "run_times": {"this_property": ["HSE06 single point (10 atoms, 16 k-points): 8 s on 16 vCPUs (Intel Xeon).", "HSE06 DFPT permittivity and Born charges with their ground state (10 atoms, 16 k-points, 32-point k-mesh for the field's response in a reduced basis, 384-point k-mesh for the sum of the electric susceptibility, 2×2×2 k-mesh for the exact exchange in that response): 7.6 min on 16 vCPUs (Intel Xeon).", "Together these used 2.1 vCPU-hours."]}}